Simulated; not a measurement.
{"formula": "Na6PtAs2", "space_group": "R-3m", "property": "relaxed structure and formation energy", "method": {"name": "r²SCAN", "program": "our DFT code", "known_error": "On compounds other than oxides and halides in our tests, it missed measured formation enthalpies by 0.06 eV per atom and volumes by 1.6% on average. Its competing phases and elements may have used any of our builds. Put on one zero, their energies agreed within 0.13 meV per atom in nine of ten, but about one magnetic run in fifty ended in another state."}, "notes": ["A learned potential took the relaxation's first steps, and DFT finished it. No distortion of lower symmetry was looked for, except any that an order of spins or orbitals brings, so the crystal may be unstable against one.", "The values with spin–orbit coupling rest on a further run, with no atom moved. All the others leave it out. In our tests on six compounds, our DFT code and VASP differed by 0.01 eV per atom on average in the coupling's effect on the formation energy.", "The hull is built from a list of measured and predicted phases of these elements, in the same method. Most of those were relaxed by a learned potential and then loosely by DFT, which in a few left the potential's cell as it was.", "In our tests the cohesive energies of 22 transition metals missed by 0.4 eV per atom on average, and a compound carries its elements' errors in proportion.", "A label such as Na1 counts that element's sites, in the structure's order.", "The formation energy is relative to bcc Na, fcc Pt and black As (not its usual form).", "Our list of phases has no other structure of this formula, so none was compared.", "Its two gaps alone don't show whether spin–orbit coupling has inverted the bands.", "With spin–orbit coupling a gap in r²SCAN is usually too narrow, unless the bands are inverted, so it needn't be nearer the real one than the gap without."], "caution": "Some of these results are doubtful; see the notes after them.", "values": {"formation_energy_eV_per_atom": -0.528, "energy_above_hull_meV_per_atom": 18, "cohesive_energy_eV_per_atom": 2.51, "band_gap_eV": 0.26, "gap_is_direct": false, "least_direct_gap_eV": 0.46, "density_g_per_cm3": 3.95, "volume_Å3_per_atom": 22.57, "magnetic_order": "none", "formation_energy_with_spin_orbit_eV_per_atom": -0.515, "band_gap_with_spin_orbit_eV": 0.08, "least_direct_gap_with_spin_orbit_eV": 0.35, "dimensions_of_bonding": 3, "is_polar": false, "nearest_neighbours_Å": {"Pt–As": 2.48, "Na–As": 2.9, "Na–Na": 3.02}, "neighbours": {"Na1": "4 As (1 at 2.92 and 3 at 3.24 Å) and 7 Na (1 at 3.02, 3 at 3.24 and 3 at 3.32 Å) [NaAs₄ tetrahedron, uneven bonds, angles 101 to 117°]", "Na2": "8 Na at 3.02 to 3.43 Å, 3 Pt at 3.04 Å and 3 As at 3.29 Å", "Na3": "3 As at 2.90 Å and 4 Na (3 at 3.21 and 1 at 3.23 Å)", "Pt": "2 As at 2.48 Å (180° apart) and 6 Na at 3.04 Å", "As": "1 Pt at 2.48 Å and 10 Na at 2.90 to 3.29 Å"}, "lowest_mixture_of_other_formulas": [{"formula": "Na3As", "space_group": "P6_3/mmc", "share_of_atoms": 0.778, "formation_energy_eV_per_atom": -0.551, "structure_is_from": "the Materials Project"}, {"formula": "NaPt2", "space_group": "Fd-3m", "share_of_atoms": 0.125, "formation_energy_eV_per_atom": -0.438, "structure_is_from": "the Materials Project"}, {"formula": "Na3Pt2As2", "space_group": "Pbcm", "share_of_atoms": 0.097, "formation_energy_eV_per_atom": -0.643, "structure_is_from": "Alexandria"}], "energy_above_that_mixture_meV_per_atom": 18}, "structure": {"cell": {"a": 5.012, "c": 28.007}, "sites": [["Na", "6c", 0, 0, 0.1927], ["Na", "6c", 0, 0, 0.3005], ["Na", "6c", 0, 0, 0.4157], ["Pt", "3a", 0, 0, 0], ["As", "6c", 0, 0, 0.0886]], "relaxed_in": "r²SCAN", "before_relaxation": {"source": "a calculated one from the Alexandria database", "space_group": "R-3m", "cell": {"a": 5.088, "c": 28.235}, "sites": [["Na", "6c", 0, 0, 0.1926], ["Na", "6c", 0, 0, 0.3014], ["Na", "6c", 0, 0, 0.4176], ["Pt", "3a", 0, 0, 0], ["As", "6c", 0, 0, 0.0882]]}}, "notes_on_the_results": {"notes": ["With a gap as narrow as this crystal's, r²SCAN can put the wrong valley lowest, as it does in Ge.", "Through its 4 As, Na1 shares a face with 1 Na, edges with 6 Na, and corners with 21 Na (Na–As–Na 93 to 157°). Through its 3 As, Na2 shares a face with 1 Na, edges with 3 Na, and corners with 18 Na (Na–As–Na 99 to 148°). Through its 3 As, Na3 shares edges with 6 Na, and corners with 15 Na (Na–As–Na 93 to 157°). That count leaves out Pt.", "The relaxed crystal is itself among the listed phases, one from Alexandria.", "No moments survive from a start with parallel spins.", "The band gap is indirect, from the zone-boundary point k = (0, 0, 1.5) to a point near k = (0.5, 0, 0.2). The least direct gap lies at Γ. Here k is in the reciprocal axes of the conventional cell.", "In r²SCAN, a gap as narrow as this crystal's is often half the real one, or less."]}, "run_times": {"relaxation_and_ground_state": ["The learned potential PET-MAD, first guess at the structure, which DFT may not use (9 atoms): 10 s on 4 vCPUs (AMD EPYC).", "Our DFT code, r²SCAN single point, 4 runs (9 atoms): from 4 s (64 k-points) to 12 s (49 k-points, spin-polarised) on 4 vCPUs (Intel Xeon), summing to 30 s.", "Our DFT code, r²SCAN relaxation (9 atoms, 100 k-points, 5 steps): 10 s on 4 vCPUs (Intel Xeon 6975P-C).", "Our DFT code, r²SCAN single point with band energies, 3 runs (9 atoms, 108 k-points): from 5 s (bands at 25 k-points) to 15 s (bands at 81 k-points) on 4 vCPUs, summing to 27 s.", "Our DFT code, r²SCAN+SOC single point with band energies (9 atoms, 64 k-points, bands at 10 k-points): 8 s on 4 vCPUs (Intel Xeon 6975P-C).", "Our DFT code, r²SCAN+SOC single point with band energies (9 atoms, 64 k-points, with a search for the band edges over many further k-points): 3 s on one H100 GPU.", "Together these used 5.7 vCPU-minutes and 3 s of an H100."]}}